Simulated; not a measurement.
{"material": "YNi on AlN(000-1)", "family": "contacts to nitride semiconductors", "design": {"semiconductor": "AlN", "face": "(000-1)", "contact": "YNi"}, "name": "YNi on AlN(000-1)", "semiconductor": "AlN", "semiconductor_face": "(000-1)", "contact": "YNi", "contact_structure": "relaxed from COD 2106095", "contact_space_group": "Pnma", "spin": "none, so any magnetic order is left out", "terminating_element": null, "segregated_element": null, "method": "Periodic cells of alternating semiconductor and contact, each with two interfaces and its own orientation of the contact, which takes the strain. The learned potential PET-MAD chose each cell's endings and arrangement. Our DFT code then relaxed all but the semiconductor's middle in r²SCAN (PAW, 480 eV). A barrier joins r²SCAN's Fermi level to the bulk's HSE06 band edges through the electrostatic potential in that middle, with spin–orbit coupling in the valence edge. It is the named face's, and the interface energy is the mean of that face's and the opposite one's. The interface energy is against the bulk semiconductor and the strained contact, whose strain energy is the learned potential's, at the chemical potentials given, which are in the middle of any range that is left free, and against the pure element for any added atoms. That with no reservoir has each cell at the potentials that favour it least, of those that the two crystals allow. A relaxation has settled once its forces are under 0.12 eV/Å and the next step promises under 0.03 eV, or once they are under 0.35 eV/Å and two steps have gained under 0.03 eV.", "check_against_measurements": {"summary": "This method failed its comparison with measurements on such contacts. Against published electron barriers of 13 contacts on GaN and AlN, it was 1.16 eV off (root mean square), though studies of n-type and p-type layers differ by more than that among themselves. Within one study, the difference between two contacts was 1.00 eV off, which is worse than the 0.42 eV of predicting none. AlGaN₂, BN, most compounds and interface energies are unchecked. That comparison came before the search was made to favour stoichiometric faces, and a rerun of most of its cases was still worse than predicting none. The calculated gaps of GaN and AlN are 3.15 and 5.61 eV, against a measured 3.43 (Liu et al., MRS Proceedings) and 6.02 (Physical Review B 82, 075208, 2010). So these values are this method's, and aren't known to be a real contact's.", "properties": {}}, "notes": ["on this polar face the barrier is rough, as the potential's slope in the semiconductor's middle is followed in a straight line to the face", "every interface is clean and at 0 K; the search lets the outer 3 to 4 Å of each crystal mix, which for a reactive metal can take up most or all of the contact, as that may be only 11 Å thick", "the search is short and can miss the lowest arrangement, and the barriers have no image lowering or band bending", "the k-mesh is shifted to leave out the zone's centre, so states at a band's very edge aren't sampled; a negative barrier means that the Fermi level lies in the band, and its size is rough", "VASP supplied the band edges' small steps from the k-mesh to the true extrema, and the spin–orbit shift", "in choosing the cells, any more or less N than a stoichiometric face has was priced at whichever end of the semiconductor's range of chemical potentials favours it least", "the search could add or remove outer atoms, so the element that meets the contact needn't be the one that usually ends this face"], "electron_barrier_eV": 2.27, "hole_barrier_eV": 3.33, "hse06_band_gap_eV": 5.61, "interface_energy_J_per_m2": 1.32, "interface_energy_with_no_reservoir_J_per_m2": 1.43, "values_are": "means over the cells", "cells_without_a_result": 0, "barrier_standard_error_eV": 0.29, "barrier_standard_error_is": "from these cells' scatter", "chemical_potentials_against_the_elements_eV": {"Al": -1.63, "N": -1.63, "Y": -0.39, "Ni": -0.39}, "cells": [{"contact_face": "(100)", "contact_strains_percent": [1.7, -2.0], "area_angstrom2": 66.8, "formula": "Al72N72Ni24Y24", "electron_barrier_eV": 1.98, "hole_barrier_eV": 3.63, "interface_energy_J_per_m2": 1.31, "rough_electron_barrier_at_the_opposite_face_eV": 2.88, "k_mesh": [6, 2, 1], "largest_force_eV_per_angstrom": 0.11, "relaxation_settled": true, "thickest_mixed_layer_angstrom": 0.0, "contact_atoms": 48, "contact_atoms_over_3.6_angstrom_from_the_semiconductors": 33, "structure_from_the_learned_potential": {"lattice_angstrom": [[4.659, 2.69, 0.0], [-6.212, 10.759, 0.0], [-2.649, 5.641, 36.9]], "species": ["Y", "Y", "Y", "Y", "Y", "Y", "Ni", "Ni", "Ni", "Ni", "Ni", "Ni", "Al", "Al", "Al", "Al", "Al", "Al", "Al", "Al", "N", "N", "N", "N", "N", "N", "N", "N", "Al", "Al", "Al", "Al", "Al", "Al", "Al", "Al", "N", "N", "N", "N", "N", "N", "N", "N", "Al", "Al", "Al", "Al", "Al", "Al", "Al", "Al", "N", "N", "N", "N", "N", "N", "N", "N", "Al", "Al", "Al", "Al", "Al", "Al", "Al", "Al", "N", "N", "N", "N", "N", "N", "N", "N", "Al", "Al", "Al", "Al", "Al", "Al", "Al", "Al", "N", "N", "N", "N", "N", "N", "N", "N", "Al", "Al", "Al", "Al", "Al", "Al", "Al", "Al", "N", "N", "N", "N", "N", "N", "N", "N", "Al", "Al", "Al", "Al", "Al", "Al", "Al", "Al", "N", "N", "N", "N", "N", "N", "N", "N", "Al", "Al", "Al", "Al", "Al", "Al", "Al", "Al", "N", "N", "N", "N", "N", "N", "N", "N", "Al", "Al", "Al", "Al", "Al", "Al", "Al", "Al", "N", "N", "N", "N", "N", "N", "N", "N", "Y", "Y", "Y", "Y", "Y", "Y", "Ni", "Ni", "Ni", "Ni", "Ni", "Ni", "Y", "Y", "Y", "Y", "Y", "Y", "Ni", "Ni", "Ni", "Ni", "Ni", "Ni", "Y", "Y", "Y", "Y", "Y", "Y", "Ni", "Ni", "Ni", "Ni", "Ni", "Ni"], "cartesian_positions_angstrom": [[0.719, 7.586, -14.522], [-1.351, 11.214, -14.529], [2.822, 3.981, -14.529], [-0.378, 4.104, -13.164], [-2.844, 8.382, -13.165], [1.531, 0.887, -13.103], [-2.572, 5.688, -12.509], [-0.362, 9.423, -12.387], [1.764, 5.735, -12.386], [-0.426, 6.929, -12.288], [3.092, 3.463, -12.082], [-1.664, 11.705, -12.081], [-3.053, 10.753, -10.299], [1.573, 2.74, -10.3], [3.074, 5.359, -10.289], [-0.033, 10.739, -10.287], [4.633, 2.674, -10.278], [0.006, 5.46, -10.249], [-1.48, 8.036, -10.246], [1.528, 8.055, -10.231], [1.56, 0.901, -9.793], [-0.018, 3.613, -9.78], [-3.092, 8.938, -9.778], [-1.539, 11.662, -9.624], [3.119, 3.595, -9.623], [1.568, 6.274, -9.604], [-1.569, 6.268, -9.605], [0.007, 8.978, -9.602], [1.553, 0.898, -7.799], [-0.008, 3.592, -7.785], [-3.105, 8.957, -7.784], [-1.547, 11.658, -7.726], [3.112, 3.59, -7.726], [1.558, 6.276, -7.706], [-1.56, 6.272, -7.705], [0.003, 8.971, -7.705], [-3.115, 10.753, -7.214], [1.543, 2.685, -7.215], [-6.198, 10.766, -7.186], [0.001, 5.367, -7.17], [-1.563, 8.076, -7.17], [-4.648, 8.08, -7.171], [-1.539, 2.693, -7.171], [1.549, 8.066, -7.141], [-4.654, 8.076, -5.259], [-3.111, 10.758, -5.278], [1.552, 8.068, -5.243], [-1.558, 8.075, -5.257], [3.114, 5.38, -5.259], [0.002, 5.372, -5.257], [0.006, 0.003, -5.268], [1.549, 2.685, -5.279], [-1.558, 11.656, -4.698], [1.556, 0.897, -4.692], [-0.003, 8.97, -4.684], [-3.107, 8.972, -4.683], [1.555, 6.27, -4.684], [-1.55, 6.278, -4.685], [3.103, 3.581, -4.698], [0.005, 3.582, -4.683], [-1.553, 11.656, -2.781], [1.553, 0.897, -2.781], [0.0, 8.966, -2.781], [-3.106, 8.966, -2.781], [1.553, 6.276, -2.781], [-1.553, 6.276, -2.781], [3.106, 3.586, -2.781], [0.0, 3.586, -2.781], [-4.659, 8.069, -2.193], [-3.106, 10.759, -2.193], [1.553, 8.069, -2.193], [-1.553, 8.069, -2.193], [3.106, 5.38, -2.193], [0.0, 5.38, -2.193], [0.0, 0.0, -2.193], [1.553, 2.69, -2.193], [-4.659, 8.069, -0.294], [-3.106, 10.759, -0.294], [1.553, 8.069, -0.294], [-1.553, 8.069, -0.294], [3.106, 5.38, -0.294], [0.0, 5.38, -0.294], [0.0, 0.0, -0.294], [1.553, 2.69, -0.294], [-1.553, 11.656, 0.294], [1.553, 0.897, 0.294], [0.0, 8.966, 0.294], [-3.106, 8.966, 0.294], [1.553, 6.276, 0.294], [-1.553, 6.276, 0.294], [3.106, 3.586, 0.294], [0.0, 3.586, 0.294], [-1.553, 11.656, 2.193], [1.553, 0.897, 2.193], [0.0, 8.966, 2.193], [-3.106, 8.966, 2.193], [1.553, 6.276, 2.193], [-1.553, 6.276, 2.193], [3.106, 3.586, 2.193], [0.0, 3.586, 2.193], [-4.659, 8.069, 2.781], [-3.106, 10.759, 2.781], [1.553, 8.069, 2.781], [-1.553, 8.069, 2.781], [3.106, 5.38, 2.781], [0.0, 5.38, 2.781], [0.0, 0.0, 2.781], [1.553, 2.69, 2.781], [-4.652, 8.063, 4.668], [-3.109, 10.751, 4.665], [1.559, 8.072, 4.676], [-1.547, 8.068, 4.675], [3.104, 5.387, 4.668], [0.002, 5.385, 4.675], [-0.002, -0.002, 4.664], [1.545, 2.69, 4.665], [-1.552, 11.644, 5.258], [1.552, 0.896, 5.272], [0.006, 8.962, 5.302], [-3.101, 8.956, 5.292], [1.553, 6.283, 5.302], [-1.549, 6.278, 5.305], [3.097, 3.592, 5.258], [-0.006, 3.595, 5.292], [3.08, 3.587, 7.123], [-1.565, 11.633, 7.123], [1.545, 0.892, 7.15], [-3.097, 8.958, 7.176], [-0.002, 3.598, 7.176], [0.015, 8.966, 7.185], [1.559, 6.288, 7.185], [-1.534, 6.287, 7.191], [-1.586, 13.43, 7.698], [1.545, 2.69, 7.766], [-3.109, 10.751, 7.766], [3.107, 5.37, 7.789], [-0.008, 10.764, 7.789], [-1.533, 8.073, 7.83], [0.013, 5.394, 7.831], [-3.082, 5.392, 7.837], [4.56, 2.632, 9.532], [3.13, 5.3, 9.651], [1.524, 2.65, 9.647], [-3.155, 10.753, 9.646], [-0.055, 10.819, 9.651], [-3.059, 5.406, 9.711], [-1.497, 8.115, 9.713], [0.067, 5.404, 9.715], [-4.749, 11.603, 10.19], [0.011, 3.59, 10.34], [-3.095, 8.974, 10.34], [3.081, 3.531, 10.353], [-1.612, 11.662, 10.352], [0.05, 9.01, 10.401], [1.616, 6.297, 10.403], [-1.497, 6.309, 10.483], [-3.352, 7.438, 12.082], [-1.442, 4.122, 12.085], [-5.662, 11.068, 12.181], [-0.088, 7.115, 12.625], [-2.131, 10.587, 12.59], [1.899, 3.606, 12.596], [-4.349, 9.376, 13.885], [-0.263, 2.289, 13.887], [-2.316, 5.828, 13.993], [-4.085, 11.978, 14.169], [-0.02, 4.811, 14.305], [-2.049, 8.327, 14.304], [0.183, 9.681, 15.395], [-1.866, 13.258, 15.361], [2.271, 6.065, 15.397], [-1.038, 6.567, 16.401], [-3.154, 10.173, 16.344], [1.027, 2.931, 16.343], [1.253, 7.892, 17.393], [-0.867, 11.498, 17.405], [3.316, 4.252, 17.405], [-1.009, 9.024, 17.894], [-3.027, 12.593, 17.912], [1.104, 5.364, 17.896], [-3.372, 7.658, 18.915], [-5.396, 11.227, 19.023], [-1.261, 4.003, 18.915], [0.024, 7.184, 19.847], [-2.086, 10.755, 19.936], [2.062, 3.57, 19.938], [-2.209, 5.896, 20.961], [-4.267, 9.464, 21.046], [-0.148, 2.329, 21.047], [-2.135, 8.233, 21.468], [-4.282, 11.873, 21.765], [-0.149, 4.796, 21.469]]}, "structure_relaxed_in_r2scan": {"lattice_angstrom": [[4.659, 2.69, 0.0], [-6.212, 10.759, 0.0], [-2.642, 5.645, 36.929]], "species": ["Y", "Y", "Y", "Y", "Y", "Y", "Ni", "Ni", "Ni", "Ni", "Ni", "Ni", "Al", "Al", "Al", "Al", "Al", "Al", "Al", "Al", "N", "N", "N", "N", "N", "N", "N", "N", "Al", "Al", "Al", "Al", "Al", "Al", "Al", "Al", "N", "N", "N", "N", "N", "N", "N", "N", "Al", "Al", "Al", "Al", "Al", "Al", "Al", "Al", "N", "N", "N", "N", "N", "N", "N", "N", "Al", "Al", "Al", "Al", "Al", "Al", "Al", "Al", "N", "N", "N", "N", "N", "N", "N", "N", "Al", "Al", "Al", "Al", "Al", "Al", "Al", "Al", "N", "N", "N", "N", "N", "N", "N", "N", "Al", "Al", "Al", "Al", "Al", "Al", "Al", "Al", "N", "N", "N", "N", "N", "N", "N", "N", "Al", "Al", "Al", "Al", "Al", "Al", "Al", "Al", "N", "N", "N", "N", "N", "N", "N", "N", "Al", "Al", "Al", "Al", "Al", "Al", "Al", "Al", "N", "N", "N", "N", "N", "N", "N", "N", "Al", "Al", "Al", "Al", "Al", "Al", "Al", "Al", "N", "N", "N", "N", "N", "N", "N", "N", "Y", "Y", "Y", "Y", "Y", "Y", "Ni", "Ni", "Ni", "Ni", "Ni", "Ni", "Y", "Y", "Y", "Y", "Y", "Y", "Ni", "Ni", "Ni", "Ni", "Ni", "Ni", "Y", "Y", "Y", "Y", "Y", "Y", "Ni", "Ni", "Ni", "Ni", "Ni", "Ni"], "cartesian_positions_angstrom": [[0.704, 7.578, -14.492], [-1.359, 11.199, -14.522], [2.807, 3.982, -14.522], [-0.393, 4.11, -13.196], [-2.848, 8.364, -13.197], [1.525, 0.881, -13.11], [-2.518, 5.719, -12.508], [-0.35, 9.422, -12.387], [1.772, 5.745, -12.386], [-0.396, 6.945, -12.274], [3.105, 3.509, -12.087], [-1.62, 11.694, -12.087], [-3.069, 10.739, -10.347], [1.554, 2.732, -10.347], [3.076, 5.367, -10.301], [-0.026, 10.739, -10.301], [4.632, 2.674, -10.299], [0.003, 5.454, -10.268], [-1.487, 8.035, -10.268], [1.532, 8.057, -10.243], [1.555, 0.898, -9.774], [-0.018, 3.613, -9.743], [-3.092, 8.937, -9.743], [-1.55, 11.655, -9.638], [3.107, 3.589, -9.638], [1.563, 6.28, -9.598], [-1.567, 6.268, -9.595], [0.009, 8.972, -9.598], [1.554, 0.897, -7.827], [-0.006, 3.592, -7.805], [-3.104, 8.958, -7.805], [-1.551, 11.656, -7.759], [3.108, 3.588, -7.759], [1.556, 6.276, -7.724], [-1.557, 6.274, -7.721], [0.002, 8.969, -7.724], [-3.115, 10.755, -7.203], [1.545, 2.684, -7.203], [-6.201, 10.765, -7.186], [0.002, 5.367, -7.156], [-1.563, 8.077, -7.156], [-4.652, 8.081, -7.166], [-1.54, 2.69, -7.167], [1.55, 8.068, -7.131], [-4.657, 8.077, -5.272], [-3.112, 10.759, -5.291], [1.552, 8.069, -5.25], [-1.558, 8.075, -5.265], [3.113, 5.377, -5.272], [0.002, 5.372, -5.265], [0.004, 0.002, -5.284], [1.55, 2.685, -5.291], [-1.558, 11.657, -4.686], [1.553, 0.897, -4.683], [-0.002, 8.972, -4.673], [-3.108, 8.972, -4.674], [1.557, 6.271, -4.673], [-1.549, 6.278, -4.672], [3.104, 3.581, -4.686], [0.004, 3.581, -4.674], [-1.553, 11.656, -2.781], [1.553, 0.897, -2.781], [0.0, 8.966, -2.781], [-3.106, 8.966, -2.781], [1.553, 6.276, -2.781], [-1.553, 6.276, -2.781], [3.106, 3.586, -2.781], [0.0, 3.586, -2.781], [-4.659, 8.069, -2.193], [-3.106, 10.759, -2.193], [1.553, 8.069, -2.193], [-1.553, 8.069, -2.193], [3.106, 5.38, -2.193], [0.0, 5.38, -2.193], [0.0, 0.0, -2.193], [1.553, 2.69, -2.193], [-4.659, 8.069, -0.294], [-3.106, 10.759, -0.294], [1.553, 8.069, -0.294], [-1.553, 8.069, -0.294], [3.106, 5.38, -0.294], [0.0, 5.38, -0.294], [0.0, 0.0, -0.294], [1.553, 2.69, -0.294], [-1.553, 11.656, 0.294], [1.553, 0.897, 0.294], [0.0, 8.966, 0.294], [-3.106, 8.966, 0.294], [1.553, 6.276, 0.294], [-1.553, 6.276, 0.294], [3.106, 3.586, 0.294], [0.0, 3.586, 0.294], [-1.553, 11.656, 2.193], [1.553, 0.897, 2.193], [0.0, 8.966, 2.193], [-3.106, 8.966, 2.193], [1.553, 6.276, 2.193], [-1.553, 6.276, 2.193], [3.106, 3.586, 2.193], [0.0, 3.586, 2.193], [-4.659, 8.069, 2.781], [-3.106, 10.759, 2.781], [1.553, 8.069, 2.781], [-1.553, 8.069, 2.781], [3.106, 5.38, 2.781], [0.0, 5.38, 2.781], [0.0, 0.0, 2.781], [1.553, 2.69, 2.781], [-4.653, 8.065, 4.677], [-3.111, 10.752, 4.675], [1.558, 8.072, 4.683], [-1.548, 8.069, 4.683], [3.104, 5.387, 4.677], [0.002, 5.385, 4.683], [-0.002, -0.002, 4.675], [1.544, 2.689, 4.675], [-1.553, 11.645, 5.246], [1.552, 0.896, 5.263], [0.006, 8.964, 5.285], [-3.1, 8.957, 5.279], [1.554, 6.283, 5.284], [-1.549, 6.278, 5.288], [3.097, 3.591, 5.245], [-0.005, 3.595, 5.279], [3.08, 3.586, 7.128], [-1.566, 11.634, 7.129], [1.543, 0.89, 7.164], [-3.097, 8.959, 7.183], [-0.001, 3.597, 7.183], [0.016, 8.966, 7.187], [1.561, 6.289, 7.186], [-1.533, 6.289, 7.191], [-1.589, 13.429, 7.678], [1.545, 2.689, 7.741], [-3.11, 10.752, 7.742], [3.106, 5.369, 7.758], [-0.01, 10.764, 7.759], [-1.531, 8.076, 7.797], [0.015, 5.395, 7.797], [-3.08, 5.394, 7.802], [4.56, 2.633, 9.533], [3.124, 5.304, 9.645], [1.524, 2.653, 9.649], [-3.152, 10.753, 9.649], [-0.055, 10.814, 9.646], [-3.057, 5.407, 9.704], [-1.496, 8.113, 9.706], [0.065, 5.406, 9.706], [-4.747, 11.605, 10.144], [0.004, 3.595, 10.28], [-3.094, 8.966, 10.282], [3.079, 3.534, 10.309], [-1.611, 11.659, 10.309], [0.054, 9.009, 10.348], [1.616, 6.301, 10.348], [-1.492, 6.312, 10.417], [-3.363, 7.456, 12.092], [-1.432, 4.106, 12.094], [-5.642, 11.079, 12.186], [-0.088, 7.115, 12.624], [-2.131, 10.619, 12.628], [1.926, 3.593, 12.631], [-4.332, 9.38, 13.876], [-0.25, 2.304, 13.876], [-2.3, 5.839, 13.965], [-4.1, 11.97, 14.197], [-0.016, 4.807, 14.304], [-2.051, 8.333, 14.304], [0.191, 9.678, 15.391], [-1.861, 13.264, 15.365], [2.271, 6.076, 15.391], [-1.049, 6.562, 16.412], [-3.156, 10.162, 16.362], [1.015, 2.936, 16.361], [1.238, 7.883, 17.389], [-0.877, 11.484, 17.411], [3.298, 4.251, 17.411], [-0.988, 9.029, 17.908], [-3.011, 12.603, 17.919], [1.118, 5.382, 17.909], [-3.37, 7.653, 18.934], [-5.394, 11.228, 19.025], [-1.265, 4.008, 18.935], [0.033, 7.189, 19.878], [-2.076, 10.763, 19.954], [2.074, 3.575, 19.955], [-2.204, 5.898, 20.997], [-4.278, 9.464, 21.045], [-0.153, 2.319, 21.045], [-2.157, 8.239, 21.488], [-4.301, 11.86, 21.751], [-0.153, 4.769, 21.488]]}}, {"contact_face": "(001)", "contact_strains_percent": [0.9, -1.1], "area_angstrom2": 58.5, "formula": "Al62N63Ni20Y20", "electron_barrier_eV": 2.57, "hole_barrier_eV": 3.04, "interface_energy_J_per_m2": 1.32, "rough_electron_barrier_at_the_opposite_face_eV": 2.71, "k_mesh": [4, 4, 1], "largest_force_eV_per_angstrom": 0.102, "relaxation_settled": true, "thickest_mixed_layer_angstrom": 0.0, "contact_atoms": 40, "contact_atoms_over_3.6_angstrom_from_the_semiconductors": 28, "structure_from_the_learned_potential": {"lattice_angstrom": [[6.212, 5.38, 0.0], [-7.765, 2.69, 0.0], [0.637, -3.818, 36.415]], "species": ["Y", "Ni", "Y", "Ni", "Y", "Y", "Ni", "Ni", "Y", "Ni", "Ni", "Y", "Al", "Al", "Al", "Al", "Al", "Al", "N", "N", "N", "N", "N", "N", "N", "Al", "Al", "Al", "Al", "Al", "Al", "Al", "N", "N", "N", "N", "N", "N", "N", "Al", "Al", "Al", "Al", "Al", "Al", "Al", "N", "N", "N", "N", "N", "N", "N", "Al", "Al", "Al", "Al", "Al", "Al", "Al", "N", "N", "N", "N", "N", "N", "N", "Al", "Al", "Al", "Al", "Al", "Al", "Al", "N", "N", "N", "N", "N", "N", "N", "Al", "Al", "Al", "Al", "Al", "Al", "Al", "N", "N", "N", "N", "N", "N", "N", "Al", "Al", "Al", "Al", "Al", "Al", "Al", "N", "N", "N", "N", "N", "N", "N", "Al", "Al", "Al", "Al", "Al", "Al", "Al", "N", "N", "N", "N", "N", "N", "N", "Al", "Al", "Al", "Al", "Al", "Al", "Al", "N", "N", "N", "N", "N", "N", "N", "Y", "Y", "Y", "Y", "Ni", "Ni", "Ni", "Ni", "Y", "Ni", "Y", "Ni", "Y", "Y", "Ni", "Ni", "Ni", "Ni", "Y", "Y", "Y", "Y", "Ni", "Ni", "Ni", "Ni", "Y", "Y"], "cartesian_positions_angstrom": [[-1.258, 5.669, -14.736], [1.711, 5.364, -14.718], [-4.369, 2.87, -14.569], [-1.548, 2.71, -14.566], [0.056, 0.643, -13.238], [3.436, 3.663, -13.024], [-2.669, 1.483, -12.716], [-2.601, 4.039, -12.625], [0.024, 3.766, -12.564], [1.178, 6.029, -12.568], [-1.41, 6.31, -12.048], [-4.674, 2.718, -10.871], [3.07, 5.443, -10.343], [-1.645, 2.629, -10.296], [-2.999, 5.342, -10.299], [1.576, 2.666, -10.241], [0.041, 5.47, -10.152], [6.158, 5.345, -10.096], [-0.029, 3.592, -9.872], [3.165, 3.594, -9.824], [-1.59, 0.88, -9.638], [-6.327, 3.629, -9.634], [-3.038, 3.626, -9.617], [-1.539, 6.264, -9.574], [1.586, 6.221, -9.57], [-0.012, 3.58, -7.795], [3.123, 3.604, -7.798], [-6.203, 3.58, -7.752], [-3.117, 3.586, -7.754], [-1.564, 0.898, -7.719], [1.569, 6.287, -7.718], [-1.56, 6.264, -7.672], [1.558, 2.711, -7.238], [-1.544, 2.694, -7.185], [0.002, 5.356, -7.183], [-3.128, 5.382, -7.17], [3.114, 5.366, -7.161], [-0.0, 0.002, -7.165], [-4.661, 2.696, -7.151], [-4.658, 2.693, -5.256], [-3.116, 5.378, -5.26], [-1.548, 2.693, -5.267], [0.004, 5.369, -5.263], [0.002, 0.005, -5.255], [1.556, 2.697, -5.289], [3.108, 5.372, -5.257], [-6.212, 3.597, -4.692], [3.1, 3.582, -4.683], [-3.102, 3.586, -4.685], [-1.553, 6.273, -4.696], [-1.554, 0.899, -4.687], [0.005, 3.581, -4.69], [1.552, 6.274, -4.688], [-6.212, 3.586, -2.781], [3.106, 3.586, -2.781], [-3.106, 3.586, -2.781], [-1.553, 6.276, -2.781], [-1.553, 0.897, -2.781], [0.0, 3.586, -2.781], [1.553, 6.276, -2.781], [-4.659, 2.69, -2.193], [-3.106, 5.38, -2.193], [-1.553, 2.69, -2.193], [0.0, 5.38, -2.193], [0.0, 0.0, -2.193], [1.553, 2.69, -2.193], [3.106, 5.38, -2.193], [-4.659, 2.69, -0.294], [-3.106, 5.38, -0.294], [-1.553, 2.69, -0.294], [0.0, 5.38, -0.294], [0.0, 0.0, -0.294], [1.553, 2.69, -0.294], [3.106, 5.38, -0.294], [-6.212, 3.586, 0.294], [3.106, 3.586, 0.294], [-3.106, 3.586, 0.294], [-1.553, 6.276, 0.294], [-1.553, 0.897, 0.294], [0.0, 3.586, 0.294], [1.553, 6.276, 0.294], [-6.212, 3.586, 2.193], [3.106, 3.586, 2.193], [-3.106, 3.586, 2.193], [-1.553, 6.276, 2.193], [-1.553, 0.897, 2.193], [0.0, 3.586, 2.193], [1.553, 6.276, 2.193], [-4.659, 2.69, 2.781], [-3.106, 5.38, 2.781], [-1.553, 2.69, 2.781], [0.0, 5.38, 2.781], [0.0, 0.0, 2.781], [1.553, 2.69, 2.781], [3.106, 5.38, 2.781], [-4.659, 2.693, 4.674], [-3.107, 5.378, 4.674], [-1.553, 2.691, 4.67], [0.003, 5.38, 4.673], [0.0, -0.0, 4.672], [1.556, 2.69, 4.675], [3.109, 5.377, 4.674], [-6.216, 3.587, 5.282], [3.108, 3.584, 5.29], [-3.104, 3.585, 5.284], [-1.554, 6.274, 5.275], [-1.551, 0.899, 5.278], [-0.001, 3.584, 5.275], [1.558, 6.278, 5.272], [1.569, 6.29, 7.153], [0.004, 3.581, 7.157], [-1.562, 6.262, 7.157], [-1.552, 0.9, 7.161], [-6.228, 3.594, 7.169], [-3.107, 3.587, 7.175], [3.113, 3.579, 7.187], [0.016, 5.382, 7.738], [-4.674, 2.703, 7.767], [3.118, 5.386, 7.773], [-1.568, 8.05, 7.775], [1.545, 2.696, 7.786], [-1.547, 2.689, 7.792], [-3.097, 5.366, 7.802], [0.078, 5.418, 9.589], [-4.738, 2.744, 9.644], [-1.576, 7.98, 9.646], [3.124, 5.376, 9.651], [-1.543, 2.717, 9.674], [1.548, 2.71, 9.68], [-3.083, 5.332, 9.709], [3.123, 3.587, 10.261], [1.592, 6.32, 10.285], [-6.3, 3.603, 10.299], [-1.505, 6.206, 10.336], [0.001, 3.62, 10.36], [-3.131, 3.538, 10.357], [-1.554, 0.919, 10.412], [-3.354, 1.886, 12.057], [0.103, 1.274, 12.17], [-0.698, 4.863, 12.226], [3.234, 3.669, 12.509], [1.675, 5.359, 13.888], [-1.377, 2.704, 13.928], [4.483, 5.466, 14.244], [1.24, 2.796, 14.287], [0.014, 7.392, 14.961], [-3.321, 1.737, 15.0], [-3.09, 4.547, 15.075], [-0.234, 4.508, 15.038], [2.521, 4.499, 16.224], [-0.634, 1.789, 16.28], [-2.427, 7.025, 16.345], [-5.573, 4.371, 16.35], [-3.636, 5.28, 17.732], [-6.76, 2.606, 17.722], [-0.761, 5.149, 17.726], [-3.922, 2.406, 17.757], [4.665, 5.101, 19.02], [1.579, 2.418, 18.988], [1.806, 5.289, 19.161], [-1.342, 2.617, 19.066], [-0.093, 4.327, 20.422], [-3.214, 1.642, 20.51], [-2.974, 4.498, 20.477], [0.162, 7.173, 20.53]]}, "structure_relaxed_in_r2scan": {"lattice_angstrom": [[6.212, 5.38, 0.0], [-7.765, 2.69, 0.0], [0.636, -3.761, 36.494]], "species": ["Y", "Ni", "Y", "Ni", "Y", "Y", "Ni", "Ni", "Y", "Ni", "Ni", "Y", "Al", "Al", "Al", "Al", "Al", "Al", "N", "N", "N", "N", "N", "N", "N", "Al", "Al", "Al", "Al", "Al", "Al", "Al", "N", "N", "N", "N", "N", "N", "N", "Al", "Al", "Al", "Al", "Al", "Al", "Al", "N", "N", "N", "N", "N", "N", "N", "Al", "Al", "Al", "Al", "Al", "Al", "Al", "N", "N", "N", "N", "N", "N", "N", "Al", "Al", "Al", "Al", "Al", "Al", "Al", "N", "N", "N", "N", "N", "N", "N", "Al", "Al", "Al", "Al", "Al", "Al", "Al", "N", "N", "N", "N", "N", "N", "N", "Al", "Al", "Al", "Al", "Al", "Al", "Al", "N", "N", "N", "N", "N", "N", "N", "Al", "Al", "Al", "Al", "Al", "Al", "Al", "N", "N", "N", "N", "N", "N", "N", "Al", "Al", "Al", "Al", "Al", "Al", "Al", "N", "N", "N", "N", "N", "N", "N", "Y", "Y", "Y", "Y", "Ni", "Ni", "Ni", "Ni", "Y", "Ni", "Y", "Ni", "Y", "Y", "Ni", "Ni", "Ni", "Ni", "Y", "Y", "Y", "Y", "Ni", "Ni", "Ni", "Ni", "Y", "Y"], "cartesian_positions_angstrom": [[-1.286, 5.65, -14.749], [1.811, 5.329, -14.698], [-4.339, 2.841, -14.582], [-1.549, 2.71, -14.574], [0.097, 0.636, -13.34], [3.458, 3.626, -13.064], [-2.655, 1.453, -12.74], [-2.57, 4.0, -12.665], [0.046, 3.765, -12.598], [1.057, 6.099, -12.677], [-1.457, 6.291, -12.098], [-4.672, 2.706, -10.848], [3.091, 5.419, -10.338], [-1.631, 2.626, -10.302], [-2.988, 5.35, -10.297], [1.574, 2.661, -10.252], [0.009, 5.472, -10.189], [6.134, 5.356, -10.219], [-0.019, 3.599, -9.847], [3.16, 3.574, -9.786], [-1.594, 0.884, -9.62], [-6.338, 3.621, -9.648], [-3.029, 3.624, -9.618], [-1.543, 6.292, -9.565], [1.58, 6.196, -9.595], [-0.011, 3.587, -7.815], [3.124, 3.598, -7.806], [-6.216, 3.574, -7.777], [-3.113, 3.585, -7.764], [-1.559, 0.896, -7.733], [1.566, 6.281, -7.746], [-1.559, 6.277, -7.692], [1.555, 2.707, -7.231], [-1.542, 2.696, -7.179], [0.002, 5.362, -7.176], [-3.123, 5.381, -7.161], [3.111, 5.367, -7.158], [-0.002, 0.005, -7.145], [-4.664, 2.693, -7.16], [-4.66, 2.693, -5.269], [-3.116, 5.379, -5.265], [-1.548, 2.694, -5.274], [0.003, 5.37, -5.271], [0.002, 0.006, -5.256], [1.554, 2.696, -5.298], [3.106, 5.374, -5.265], [-6.21, 3.597, -4.683], [3.1, 3.584, -4.678], [-3.103, 3.585, -4.68], [-1.553, 6.274, -4.684], [-1.556, 0.9, -4.678], [0.005, 3.582, -4.683], [1.551, 6.275, -4.681], [-6.212, 3.586, -2.781], [3.106, 3.586, -2.781], [-3.106, 3.586, -2.781], [-1.553, 6.276, -2.781], [-1.553, 0.897, -2.781], [0.0, 3.586, -2.781], [1.553, 6.276, -2.781], [-4.659, 2.69, -2.193], [-3.106, 5.38, -2.193], [-1.553, 2.69, -2.193], [0.0, 5.38, -2.193], [0.0, 0.0, -2.193], [1.553, 2.69, -2.193], [3.106, 5.38, -2.193], [-4.659, 2.69, -0.294], [-3.106, 5.38, -0.294], [-1.553, 2.69, -0.294], [0.0, 5.38, -0.294], [0.0, 0.0, -0.294], [1.553, 2.69, -0.294], [3.106, 5.38, -0.294], [-6.212, 3.586, 0.294], [3.106, 3.586, 0.294], [-3.106, 3.586, 0.294], [-1.553, 6.276, 0.294], [-1.553, 0.897, 0.294], [0.0, 3.586, 0.294], [1.553, 6.276, 0.294], [-6.212, 3.586, 2.193], [3.106, 3.586, 2.193], [-3.106, 3.586, 2.193], [-1.553, 6.276, 2.193], [-1.553, 0.897, 2.193], [0.0, 3.586, 2.193], [1.553, 6.276, 2.193], [-4.659, 2.69, 2.781], [-3.106, 5.38, 2.781], [-1.553, 2.69, 2.781], [0.0, 5.38, 2.781], [0.0, 0.0, 2.781], [1.553, 2.69, 2.781], [3.106, 5.38, 2.781], [-4.661, 2.692, 4.683], [-3.108, 5.376, 4.682], [-1.555, 2.688, 4.678], [0.001, 5.378, 4.681], [-0.002, -0.002, 4.678], [1.554, 2.689, 4.681], [3.108, 5.375, 4.68], [-6.219, 3.587, 5.274], [3.107, 3.584, 5.281], [-3.105, 3.583, 5.276], [-1.554, 6.273, 5.268], [-1.552, 0.896, 5.271], [-0.001, 3.582, 5.265], [1.558, 6.276, 5.264], [1.569, 6.283, 7.158], [0.004, 3.577, 7.159], [-1.562, 6.261, 7.166], [-1.552, 0.895, 7.168], [-6.232, 3.593, 7.176], [-3.109, 3.583, 7.18], [3.113, 3.58, 7.192], [0.015, 5.376, 7.717], [-4.679, 2.698, 7.739], [3.117, 5.384, 7.764], [-1.57, 8.05, 7.766], [1.547, 2.696, 7.773], [-1.546, 2.685, 7.77], [-3.101, 5.365, 7.779], [0.074, 5.411, 9.579], [-4.744, 2.735, 9.629], [-1.578, 7.98, 9.66], [3.123, 5.384, 9.666], [-1.547, 2.71, 9.671], [1.555, 2.711, 9.687], [-3.085, 5.329, 9.706], [3.129, 3.59, 10.252], [1.584, 6.318, 10.251], [-6.296, 3.602, 10.269], [-1.506, 6.197, 10.286], [0.001, 3.613, 10.328], [-3.14, 3.529, 10.286], [-1.548, 0.918, 10.382], [-3.401, 1.965, 12.077], [0.112, 1.352, 12.157], [-0.663, 4.898, 12.213], [3.307, 3.713, 12.508], [1.676, 5.382, 13.868], [-1.414, 2.747, 13.896], [4.528, 5.488, 14.281], [1.305, 2.797, 14.293], [-0.029, 7.407, 14.974], [-3.33, 1.754, 15.058], [-3.106, 4.58, 15.091], [-0.218, 4.508, 15.079], [2.5, 4.544, 16.242], [-0.655, 1.846, 16.296], [-2.445, 7.077, 16.404], [-5.59, 4.426, 16.386], [-3.636, 5.316, 17.735], [-6.773, 2.656, 17.739], [-0.757, 5.185, 17.752], [-3.941, 2.44, 17.788], [4.666, 5.12, 19.067], [1.612, 2.433, 19.052], [1.803, 5.314, 19.221], [-1.337, 2.635, 19.12], [-0.036, 4.311, 20.398], [-3.18, 1.637, 20.489], [-2.945, 4.532, 20.5], [0.138, 7.208, 20.546]]}}], "notes_on_the_results": {"notes": ["the search could add or remove atoms at the chemical potentials given, as if from a reservoir, and the interface energy includes what that gained; had the two crystals been their only source, with pure elements left over, the same cells would give 1.43 J/m², or less if those elements reacted in turn"]}, "run_times": ["structure search with the learned potential PET-MAD, 2 runs (165 to 192 atoms): 799 to 992 s each on 16 vCPUs (AMD EPYC).", "r²SCAN relaxation in our DFT code, 2 runs (165 to 192 atoms): 341 to 454 s each on 16 vCPUs (AMD EPYC, Intel Xeon).", "r²SCAN single point in our DFT code (192 atoms): 1,180 s on 16 vCPUs (AMD EPYC).", "r²SCAN single point in our DFT code (165 atoms): 168 s on 16 vCPUs (AMD EPYC)."]}